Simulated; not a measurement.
{"material": "amorphous Si₉₃Al₇ oxide", "family": "silicate glasses and oxynitrides", "design": {"base": "Si", "second": "Al", "second_percent": 7, "third": null, "third_percent": 0, "fourth": null, "fourth_percent": 0, "nitrogen": 0}, "nominal_atomic_percent": {"Al": 2.36, "O": 66.27, "Si": 31.37}, "method": "One cell of this glass, which learned potentials quenched from the melt and DFT then relaxed. One cell's values scatter about the glass's. Springs kept the hot anions from pairing. So fast a quench leaves more disorder than a real glass has, and the composition may really crystallise or unmix. VASP then calculated the cells in r²SCAN+rVV10 at one k-point, without spin. A cell counts as relaxed if no force is over 0.15 eV/Å. A learned potential proposes how the ions follow a strain or a field, and directions in which it slides are pinned. That can leave one cell's modulus a fifth too high. The moduli are Voigt's averages, an upper bound. Neighbours are counted within 1.32 times the cation's usual distance to its three nearest anions, and their means are over the cations. The mean bond length averages each kind of bond's median. The formation energy is from the elements' crystals and molecules, whose runs had their own cutoff and k-meshes, with no correction. The electrons' responses are plain r²SCAN's. The spectrum is of independent electrons on a finer mesh, with the empty bands raised by HSE06's shift. Tauc's line is fitted where α is 30,000 to 200,000 per cm, and no gap is given where it ends well below the cells' lowest transitions. The index is at 633 nm, from ε∞ in a finite field, with that spectrum's dispersion.", "check_against_measurements": {"summary": "Against measurements on dense films and bulk glasses of oxides and oxynitrides, this method's mean error, and its root-mean-square error in a change, were: density 1% low and 5% (45 cases); Young's modulus 18% low and 21% (29 cases); index 1% high and 3% (34 cases); dielectric constant κ 3% low and 37% (76 cases); Tauc gap 13% low and 23% (31 cases, and 1 with no value). Over amorphous materials of all sorts, they were 1% high and 2% for 50 bond lengths, and 1% high and 13% for 53 coordination numbers. No formation energy or thermal conductivity was compared.", "properties": {"density": {"bar": "met", "least_change_taken_as_resolved": "12%"}, "Young's modulus": {"bar": "missed, with an error in a change of 21% (23% among films), against a bar of 11% and 64% for predicting no change", "least_change_taken_as_resolved": "26%"}, "refractive index": {"bar": "missed, with an error in a change of 4.1% among films, against a bar of 3.5% and 19% for predicting no change", "least_change_taken_as_resolved": "7%"}, "dielectric constant κ": {"bar": "missed, with an error in a change of 37% (45% among films), against a bar of 15% and 90% for predicting no change", "least_change_taken_as_resolved": "45%"}, "Tauc gap": {"bar": "missed, with an error in a change of 23%, against a bar of 9% and 39% for predicting no change", "least_change_taken_as_resolved": "26%"}, "mean bond length": {"bar": "missed, with an error in a change of 2.7% among films, against a bar of 2% and 22% for predicting no change", "least_change_taken_as_resolved": "4%"}, "mean coordination number": {"bar": "missed, with an error in a change of 13% (15% among films), against a bar of 10% and 69% for predicting no change", "least_change_taken_as_resolved": "17%"}}}, "atoms_in_the_cell": {"Al": 2, "O": 67, "Si": 32}, "density_g_per_cm3": 2.339, "youngs_modulus_gpa": 81.184, "mean_coordination": 4.0, "mean_bond_length_angstrom": 1.628, "formation_energy_ev_per_atom": -2.958, "static_dielectric_constant": 4.191, "refractive_index": 1.491, "tauc_gap_ev": 7.633, "bulk_modulus_gpa": 46.295, "shear_modulus_gpa": 33.61, "electronic_dielectric_constant": 2.199, "hse06_gap_between_levels_at_gamma_ev": 6.922, "failures": [], "structure_from_the_learned_potential": {"cubic_cell_side_angstrom": 11.291, "positions_angstrom": {"Al": [[10.729, 8.678, 4.068], [5.989, 7.244, 0.152]], "O": [[6.642, 5.788, 8.156], [5.433, 3.741, 8.972], [5.322, 4.575, 6.155], [11.198, 4.173, 9.457], [0.234, 10.424, 9.895], [0.285, 10.068, 3.463], [7.5, 11.138, 1.518], [2.964, 4.313, 10.185], [9.646, 7.317, 0.578], [5.79, 3.362, 3.827], [2.91, 6.956, 10.291], [0.314, 0.686, 6.624], [4.471, 10.307, 9.12], [1.827, 5.663, 3.434], [7.392, 2.435, 8.122], [7.696, 3.61, 5.715], [2.714, 0.502, 7.818], [5.146, 8.676, 11.073], [3.158, 2.068, 0.384], [0.995, 3.45, 0.458], [4.893, 1.438, 9.575], [7.491, 10.89, 4.063], [9.735, 10.837, 8.136], [2.808, 3.255, 3.701], [6.735, 10.746, 10.396], [9.388, 8.775, 9.688], [2.583, 1.234, 5.29], [7.674, 1.872, 11.059], [2.769, 7.469, 1.707], [3.96, 5.794, 8.138], [6.049, 6.636, 1.74], [11.172, 7.76, 5.458], [4.256, 9.267, 5.771], [4.424, 11.056, 0.48], [9.672, 3.547, 0.317], [9.486, 10.496, 5.672], [9.343, 11.17, 11.035], [6.826, 5.669, 4.2], [4.347, 5.607, 3.516], [3.363, 0.831, 2.721], [9.599, 6.208, 9.387], [1.851, 10.088, 5.952], [5.237, 5.79, 10.426], [0.106, 6.016, 7.502], [0.045, 8.631, 7.959], [2.417, 8.214, 4.171], [5.581, 7.95, 3.934], [0.858, 8.447, 0.253], [7.638, 4.408, 10.299], [9.747, 0.472, 2.824], [0.884, 1.386, 3.298], [5.442, 1.934, 1.646], [0.201, 7.56, 2.685], [7.199, 3.846, 1.474], [7.036, 9.142, 5.828], [0.349, 0.088, 1.084], [5.411, 7.174, 6.431], [9.001, 8.691, 3.959], [5.181, 1.258, 7.282], [7.745, 1.96, 3.054], [9.383, 4.194, 7.608], [2.148, 7.64, 6.714], [0.838, 6.126, 0.591], [7.443, 7.166, 10.54], [11.057, 1.693, 10.299], [9.288, 1.71, 6.568], [3.23, 4.495, 1.45]], "Si": [[0.026, 0.144, 2.685], [4.098, 1.11, 1.293], [1.872, 7.225, 3.059], [5.197, 10.197, 10.61], [6.388, 4.945, 9.501], [8.245, 9.743, 4.904], [0.512, 7.489, 6.9], [11.153, 7.376, 1.034], [2.585, 3.562, 0.294], [10.509, 9.634, 8.906], [5.817, 2.244, 8.46], [6.433, 4.298, 4.988], [10.389, 5.156, 8.452], [5.725, 6.472, 3.277], [6.496, 2.784, 2.499], [11.035, 3.237, 10.765], [3.092, 4.699, 3.056], [8.993, 7.361, 10.333], [8.453, 3.006, 7.011], [1.873, 0.33, 6.426], [10.036, 0.298, 6.741], [3.695, 5.658, 9.715], [2.015, 7.27, 0.275], [4.22, 0.452, 8.404], [8.072, 3.385, 0.186], [7.809, 0.257, 11.283], [8.157, 0.43, 2.869], [5.623, 8.434, 5.474], [10.925, 0.211, 10.936], [2.413, 1.676, 3.745], [5.301, 5.809, 7.201], [2.708, 8.77, 5.677]]}}, "structure_relaxed_by_dft": {"cubic_cell_side_angstrom": 11.286, "positions_angstrom": {"Al": [[10.713, 8.664, 4.056], [5.978, 7.225, 0.15]], "O": [[6.629, 5.805, 8.145], [5.437, 3.75, 8.948], [5.311, 4.575, 6.148], [11.21, 4.17, 9.453], [0.24, 10.41, 9.883], [0.28, 10.05, 3.446], [7.505, 11.134, 1.525], [2.966, 4.302, 10.182], [9.622, 7.302, 0.587], [5.792, 3.362, 3.825], [2.893, 6.948, 10.282], [0.314, 0.687, 6.634], [4.479, 10.3, 9.114], [1.826, 5.663, 3.437], [7.396, 2.429, 8.123], [7.688, 3.617, 5.721], [2.715, 0.503, 7.826], [5.142, 8.659, 11.067], [3.161, 2.065, 0.397], [0.996, 3.445, 0.469], [4.893, 1.447, 9.575], [7.493, 10.908, 4.078], [9.722, 10.834, 8.139], [2.815, 3.253, 3.698], [6.738, 10.73, 10.397], [9.379, 8.766, 9.695], [2.585, 1.235, 5.298], [7.668, 1.869, 11.046], [2.759, 7.468, 1.702], [3.949, 5.793, 8.132], [6.05, 6.623, 1.736], [11.166, 7.756, 5.447], [4.251, 9.28, 5.769], [4.429, 11.047, 0.479], [9.67, 3.539, 0.309], [9.49, 10.486, 5.674], [9.348, 11.163, 11.031], [6.828, 5.673, 4.202], [4.348, 5.614, 3.523], [3.375, 0.825, 2.732], [9.604, 6.197, 9.395], [1.842, 10.088, 5.951], [5.226, 5.786, 10.422], [0.105, 6.01, 7.495], [0.027, 8.623, 7.947], [2.421, 8.209, 4.173], [5.588, 7.963, 3.925], [0.832, 8.438, 0.247], [7.634, 4.398, 10.277], [9.752, 0.478, 2.825], [0.893, 1.38, 3.301], [5.447, 1.933, 1.644], [0.193, 7.551, 2.686], [7.195, 3.853, 1.463], [7.032, 9.141, 5.832], [0.359, 0.093, 1.079], [5.389, 7.173, 6.407], [8.984, 8.694, 3.949], [5.189, 1.249, 7.276], [7.756, 1.975, 3.041], [9.379, 4.19, 7.617], [2.147, 7.639, 6.715], [0.828, 6.111, 0.594], [7.426, 7.134, 10.52], [11.061, 1.691, 10.283], [9.283, 1.71, 6.556], [3.235, 4.504, 1.451]], "Si": [[0.035, 0.142, 2.68], [4.104, 1.104, 1.299], [1.866, 7.226, 3.06], [5.199, 10.183, 10.606], [6.387, 4.958, 9.49], [8.24, 9.745, 4.908], [0.508, 7.483, 6.892], [11.131, 7.358, 1.039], [2.588, 3.559, 0.302], [10.495, 9.623, 8.903], [5.818, 2.248, 8.452], [6.43, 4.302, 4.986], [10.392, 5.15, 8.453], [5.726, 6.479, 3.276], [6.497, 2.791, 2.492], [11.039, 3.234, 10.76], [3.094, 4.703, 3.06], [8.979, 7.347, 10.329], [8.452, 3.005, 7.01], [1.873, 0.334, 6.434], [10.031, 0.299, 6.743], [3.685, 5.653, 9.709], [2.0, 7.268, 0.273], [4.225, 0.453, 8.404], [8.068, 3.384, 0.176], [7.812, 0.256, 11.279], [8.161, 0.441, 2.875], [5.616, 8.444, 5.467], [10.93, 0.209, 10.924], [2.423, 1.673, 3.75], [5.285, 5.815, 7.188], [2.705, 8.773, 5.677]]}}, "run_times": ["melt and quench on the learned potential PET-MAD-S 1.6 (with VASP's single points, to correct its pressure), 6 runs (98 to 101 atoms): 4,573 to 7,019 s each on 4 vCPUs (AMD EPYC).", "r²SCAN+rVV10 relaxation in VASP, 6 runs (98 to 101 atoms): 194 to 429 s each on 16 vCPUs (AMD EPYC, Intel Xeon).", "r²SCAN response to a field in VASP, 4 runs (98 to 101 atoms): 795 to 1,609 s each on 16 vCPUs (AMD EPYC).", "r²SCAN+rVV10 force constants in VASP, 4 runs (98 to 101 atoms): 431 to 676 s each on 16 vCPUs (AMD EPYC, Intel Xeon).", "r²SCAN+rVV10 elastic constants in VASP, 6 runs (98 to 101 atoms): 704 to 1,877 s each on 16 vCPUs (AMD EPYC).", "HSE06 levels in VASP, 4 runs (98 to 101 atoms): 101 to 194 s each on 16 vCPUs (AMD EPYC, Intel Xeon).", "r²SCAN optical spectrum in VASP, 4 runs (98 to 101 atoms): 331 to 702 s each on 16 vCPUs (AMD EPYC, Intel Xeon).", "r²SCAN response to a field in VASP (again, by damped steps, as the Born charges had missed their sum rule), 3 runs (98 to 100 atoms): 1,915 to 2,421 s each on 16 vCPUs (AMD EPYC)."]}